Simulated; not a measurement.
{"formula": "Sr3ZnGe2", "space_group": "Pnma", "property": "relaxed structure and formation energy", "method": {"name": "r²SCAN", "program": "dft", "known_error": "On alloys and other crystals with few anions or none in our tests, it missed measured formation enthalpies by 0.05 eV per atom and volumes by 1.5% on average. Its competing phases and elements may have used any of our builds. Put on one zero, their energies agreed within 0.13 meV per atom in nine of ten, but about one magnetic run in fifty ended in another state."}, "notes": ["A learned potential took the relaxation's first steps, and DFT finished it. No distortion of lower symmetry was looked for, except any that an order of spins or orbitals brings, so the crystal may be unstable against one.", "The hull is built from a list of measured and predicted phases of these elements, in the same method. Most of those were relaxed by a learned potential and then loosely by DFT, which in a few left the potential's cell as it was.", "The states at the Fermi level are averaged over about 0.1 eV.", "A label such as Sr1 counts that element's sites, in the structure's order.", "The formation energy is relative to fcc Sr (ferromagnetic in r²SCAN, unlike the real metal; the moments lower that metal by about 8 meV per Sr atom), hcp Zn and diamond Ge.", "Our list of phases has no other structure of this formula, so none was compared."], "values": {"formation_energy_eV_per_atom": -0.592, "energy_above_hull_meV_per_atom": 47, "cohesive_energy_eV_per_atom": 3.03, "band_gap_eV": 0.0, "states_at_fermi_level_per_eV_per_atom": 0.32, "unenhanced_sommerfeld_coefficient_mJ_per_K2_per_mol_of_atoms": 0.75, "density_g_per_cm3": 4.39, "volume_Å3_per_atom": 29.85, "magnetic_order": "none", "dimensions_of_bonding": 3, "is_polar": false, "nearest_neighbours_Å": {"Zn–Ge": 2.61, "Sr–Ge": 3.15}, "neighbours": {"Sr1": "5 Ge (2 at 3.29, 2 at 3.39 and 1 at 3.49 Å), 1 Zn at 3.31 Å and 5 Sr (1 at 3.99, 2 at 4.05 and 2 at 4.11 Å)", "Sr2": "4 Ge (2 at 3.15, 1 at 3.32 and 1 at 3.35 Å), 2 Zn at 3.19 Å and 5 Sr (1 at 3.85, 2 at 4.04 and 2 at 4.05 Å)", "Sr3": "5 Ge (1 at 3.29, 2 at 3.32 and 2 at 3.39 Å), 3 Zn at 3.30 Å and 6 Sr at 3.85 to 4.13 Å", "Zn": "3 Ge (1 at 2.61 and 2 at 2.64 Å) and 6 Sr (2 at 3.19, 3 at 3.30 and 1 at 3.31 Å)", "Ge1": "1 Zn at 2.61 Å and 7 Sr at 3.15 to 3.49 Å", "Ge2": "2 Zn at 2.64 Å (117° apart) and 7 Sr at 3.29 to 3.39 Å"}, "lowest_mixture_of_other_formulas": [{"formula": "Sr2Ge", "space_group": "Pnma", "share_of_atoms": 0.5, "formation_energy_eV_per_atom": -0.649, "structure_is_from": "the Materials Project"}, {"formula": "SrZnGe", "space_group": "P6_3/mmc", "share_of_atoms": 0.5, "formation_energy_eV_per_atom": -0.63, "structure_is_by_analogy": true}], "energy_above_that_mixture_meV_per_atom": 47}, "structure": {"cell": {"a": 12.473, "b": 4.503, "c": 12.757}, "sites": [["Sr", "4c", 0.062, 0.25, 0.1202], ["Sr", "4c", 0.1988, 0.25, 0.8122], ["Sr", "4c", 0.3756, 0.25, 0.0596], ["Zn", "4c", 0.1306, 0.25, 0.3709], ["Ge", "4c", 0.304, 0.25, 0.485], ["Ge", "4c", 0.4648, 0.25, 0.8169]], "relaxed_in": "r²SCAN", "before_relaxation": {"source": "a calculated one from the Alexandria database", "space_group": "Pnma", "cell": {"a": 12.584, "b": 4.484, "c": 12.919}, "sites": [["Sr", "4c", 0.0626, 0.25, 0.1213], ["Sr", "4c", 0.1989, 0.25, 0.8093], ["Sr", "4c", 0.3763, 0.25, 0.0593], ["Zn", "4c", 0.1306, 0.25, 0.3705], ["Ge", "4c", 0.3048, 0.25, 0.4854], ["Ge", "4c", 0.4658, 0.25, 0.8169]]}}, "notes_on_the_results": {"notes": ["The relaxed crystal is itself among the listed phases, one from Alexandria.", "The relaxation ended with a net 0.49 μB in its cell of 24 atoms, which counts as only a trace, so the final run had no spin."]}, "run_times": {"relaxation_and_ground_state": ["The learned potential PET-MAD, first guess at the structure, which DFT may not use (24 atoms): 19 s on 4 vCPUs (AMD EPYC).", "r²SCAN single point (24 atoms, 12 k-points, spin-polarised): 43 s on 4 vCPUs (Intel Xeon).", "r²SCAN single point, 3 runs (24 atoms): from 13 s (60 k-points, light settings) to 19 s (60 k-points, spin-polarised, light settings) on 16 vCPUs (AMD EPYC), summing to 47 s.", "r²SCAN relaxation, 2 runs (24 atoms): 26 s (126 k-points, 4 steps) and 70 s (81 k-points, spin-polarised, 6 steps) on 16 vCPUs (AMD EPYC).", "r²SCAN single point with band energies (24 atoms, 84 k-points, bands at 81 k-points): 36 s on 16 vCPUs (AMD EPYC).", "Together these used 52 vCPU-minutes."]}}